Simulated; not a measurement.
{"formula": "Rh8Zn5B4", "space_group": "Cmmm", "property": "surface energy and work function", "of": {"face": "(1 3 0)", "terminations": ["Zn, with Zn at 0.27 Å and Rh at 0.46 Å beneath it as cut", "B, with B at 0.33 Å and Rh at 0.42 Å beneath it as cut"]}, "method": {"name": "r²SCAN on a slab", "program": "dft", "known_error": "In our r²SCAN tests, work functions were 0.2 eV too low on average and up to 0.7 (37 faces of 16 crystals), and five elements' mean surface energies within 21% of measurement; compounds' are untested."}, "notes": ["The surface stress is rough: in our test on one face of a metal, it went from 0.8 to 1.9 N/m with the mesh and the thickness.", "The slab's two sides differ, so its energy and stress are their means, and any pair of numbers is in the order of the terminations.", "The slab is bare and stoichiometric. A learned potential (PET-OMat) chose its cut and starting positions, from which r²SCAN relaxed it, with its middle held. A reconstruction may have been missed, and no other thickness was tried."], "structure": {"cell": {"a": 8.422, "b": 16.947, "c": 2.838}, "sites": [["Rh", "4e", 0.25, 0.25, 0], ["Rh", "4i", 0, 0.1219, 0], ["Rh", "8p", 0.1736, 0.4072, 0], ["Zn", "2c", 0.5, 0, 0.5], ["Zn", "4h", 0.1466, 0, 0.5], ["Zn", "4j", 0, 0.304, 0.5], ["B", "8q", 0.1879, 0.155, 0.5]], "relaxed_in": "r²SCAN", "starting_structure": "a calculated one from the Materials Project", "slab": {"atoms": 51, "thickness_A": 14.1, "surface_cell": {"a": 2.84, "b": 15.21, "gamma": 90.0}}}, "values": {"mean_surface_energy_J_per_m2": 1.9, "work_function_eV": [4.7, 5.09], "mean_tensile_surface_stress_averaged_over_directions_N_per_m": 1.1, "outer_atoms_move_out_from_slab_middle_A": [{"Zn": -0.02}, {"B": -0.43}]}, "ground_state": {"method": "r²SCAN", "program": "dft", "energy_above_hull_meV_per_atom": 5, "magnetic_order": "none"}, "notes_on_the_results": {"notes": ["The cut breaks 27.8 Rh–Zn (2.57 to 2.79 Å), 11.6 Rh–Rh (2.74 to 3.02 Å), 9.3 Rh–B (2.12 to 2.21 Å), 9.3 Zn–B (2.65 to 2.72 Å) and 2.3 Zn–Zn (2.98 Å) bonds per nm², for the two new faces together.", "Another cut of this face gives 1.88 J/m², as the mean of its two sides."]}, "run_times": {"this_property": ["The learned potential PET-OMat, first guess at the structure, which DFT may not use (17 atoms): 8 s on 4 vCPUs (AMD EPYC).", "The learned potential PET-OMat, screening and relaxations of candidate slabs, 3 runs (at most 112 atoms): from 1.9 min (1 face) to 5.6 min (13 faces) on 16 vCPUs (AMD EPYC), summing to 9.3 min.", "r²SCAN relaxation in a fixed cell, 6 runs (cell with vacuum): from 45 s (34 atoms, 65 k-points, 5 steps) to 99 s (68 atoms, 39 k-points, 6 steps) on 16 vCPUs (AMD EPYC), summing to 7.7 min.", "r²SCAN single point, 10 runs: from 34 s (17 atoms, 1,120 k-points) to 2.2 min (51 atoms, 80 k-points, cell with vacuum) on 16 vCPUs, summing to 12 min.", "Together these used 7.9 vCPU-hours.", "These runs were for 6 cuts of its faces together."]}}